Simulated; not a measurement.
{"formula": "Pb2OsO5(OH)", "space_group": "Cm", "property": "orbital make-up of the electronic states", "method": {"name": "r²SCAN, with Löwdin's projections of the states", "program": "our DFT code", "known_error": "In our tests on 61 crystals, our DFT code and VASP agreed within 0.05 eV on a centre and 1 point on a share nine times in ten, but another choice of orbitals often changes a share by 10 to 60% of itself, and typically moves a centre by 0.1 eV, or by 0.3 for an early metal's d and 0.7 for a metal's p."}, "notes": ["Our DFT code projects the states on free atoms' orbitals, made orthogonal by Löwdin's method, and our own script averages over energy, so counts and shares are approximate.", "A shell's centre is the mean energy of the middle 80% of its filled states, over all its element's atoms, and its marks are the means around their 10% and 90% points. Its count includes its share of the bonds, so a formally empty shell has one too.", "What a shell has below the lowest energy that is counted, as in the 2s bands of N, O and F, is left out, so its count can be short.", "Energies are from the valence-band top, and states are counted down to −12 eV, or −17 for Pb 6s. A shell may have gaps between its marks, so its centre is a mean and needn't be a level. Weight in a distant band can pull a mark far out, and the centre too.", "The shares of the highest filled and the lowest empty state are means over any states that are degenerate with them. Those within 0.3 eV can differ, since a flatter band nearby can outweigh that state.", "The rest of the states lies in shells that aren't named, such as most elements' outer s, or in no orbital, as between the atoms. Most metals' empty p shells aren't projected on, so their neighbours' counts and shares take in part of that weight.", "These states are calculated without spin–orbit coupling, which would split Os 5d and Pb 6p.", "The remaining notes are on the crystal's structure and ground state.", "With spin–orbit coupling a gap in r²SCAN is usually too narrow, so it needn't be nearer the real one than the gap without.", "r²SCAN can choose the wrong magnetic order, or give one to a crystal that really has none."], "caution": "The crystal's structure or ground state is in some doubt; see the notes after the results.", "values": {"filled_shells": {"Pb 6s": {"electrons_per_atom": 1.8, "centre_eV": -6.59, "lower_mark_eV": -8.9, "upper_mark_eV": -1.9}, "Pb 6p": {"electrons_per_atom": 0.9, "centre_eV": -4.15, "lower_mark_eV": -7.3, "upper_mark_eV": -1.5}, "Os 5d": {"electrons_per_atom": 4.9, "centre_eV": -6.11, "lower_mark_eV": -8.1, "upper_mark_eV": -1.6}, "O 2p": {"electrons_per_atom": 4.8, "centre_eV": -3.97, "lower_mark_eV": -7.4, "upper_mark_eV": -2.0}, "H 1s": {"electrons_per_atom": 0.3, "centre_eV": -7.2, "lower_mark_eV": -8.9, "upper_mark_eV": -4.3}}, "shares_within_0.3_eV_of_the_valence_band_top_percent": {"Os 5d": 44, "O 2p": 43, "Pb 6p": 9, "Pb 6s": 3, "the rest": 1}, "shares_within_0.3_eV_of_the_conduction_band_bottom_percent": {"Os 5d": 46, "O 2p": 39, "Pb 6p": 11, "Pb 6s": 2, "the rest": 2}, "shares_of_the_highest_filled_state_percent": {"O 2p": 48, "Os 5d": 38, "Pb 6p": 7, "Pb 6s": 4, "the rest": 2}, "shares_of_the_lowest_empty_state_percent": {"Os 5d": 53, "O 2p": 32, "Pb 6p": 13, "Pb 6s": 1, "the rest": 1}}, "structure": {"cell": {"a": 7.567, "b": 9.191, "c": 5.213, "beta": 130.7}, "sites": [["Pb", "4b", 0, 0.2042, 0], ["Os", "2a", 0.4647, 0, 0.3871], ["O", "2a", 0.1391, 0, 0.8646], ["O", "2a", 0.2169, 0, 0.3913], ["O", "2a", 0.5686, 0, 0.1719], ["O", "2a", 0.7337, 0, 0.8253], ["O", "4b", 0.4473, 0.2067, 0.3936], ["H", "2a", 0.1585, 0, 0.6968]], "relaxed_in": "r²SCAN", "starting_structure": "a calculated one from the Alexandria database"}, "ground_state": {"method": "r²SCAN", "program": "our DFT code", "energy_above_hull_meV_per_atom": 0, "magnetic_order": "antiferromagnetic"}, "notes_on_the_results": {"notes": ["The remaining notes are on the crystal's structure and ground state.", "In r²SCAN, a gap as narrow as this crystal's is often half the real one, or less."]}, "run_times": {"this_property": ["Our DFT code, r²SCAN single point with density of states (20 atoms, 100 k-points, 800-point k-mesh for the density of states, spin-polarised): 4.1 min on 16 vCPUs (Intel Xeon)."]}}